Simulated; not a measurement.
{"formula": "NiSi4P4", "space_group": "P1", "property": "dielectric response", "method": {"name": "r²SCAN perturbation theory, at 0 K", "program": "dft", "known_error": "In our tests against measurements, in r²SCAN, electronic permittivities were typically 5% off (81 crystals)."}, "notes": ["HSE06, or a U, can also open a gap in a crystal that is really a metal, and an insulator's response then doesn't apply to it."], "caution": "Some of these results are doubtful; see the notes after them.", "structure": {"cell": {"a": 5.023, "b": 5.849, "c": 6.018, "alpha": 88.3, "beta": 72.04, "gamma": 65.53}, "sites": [["Ni", "1a", 0, 0, 0], ["Si", "1a", 0.2894, 0.3601, 0.3793], ["Si", "1a", 0.4159, 0.6386, 0.831], ["Si", "1a", 0.7201, 0.7757, 0.1909], ["Si", "1a", 0.9055, 1.0024, 0.6559], ["P", "1a", 0.2012, 0.0323, 0.2842], ["P", "1a", 0.41, 0.2869, 0.7075], ["P", "1a", 0.6647, 0.4176, 0.087], ["P", "1a", 0.8161, 0.6823, 0.5378]], "relaxed_in": "r²SCAN", "starting_structure": "a calculated one from the Alexandria database"}, "values": {"static_permittivity": null, "electronic_permittivity": null, "ionic_permittivity": null, "refractive_index": null, "principal_refractive_indices": null, "birefringence": null, "reflectance_below_the_gap": null, "electronic_polarisability_Å3_per_formula_unit": null, "static_permittivity_tensor": null, "electronic_permittivity_tensor": null, "born_charges_e": null, "infrared_active_frequencies_cm-1": null, "permittivity_that_each_adds": null, "other_optical_frequencies_cm-1": null, "highest_polar_longitudinal_frequency_cm-1": null}, "ground_state": {"method": "r²SCAN", "program": "dft", "energy_above_hull_meV_per_atom": 83, "magnetic_order": "none"}, "notes_on_the_results": {"notes": ["No permittivity is given. In r²SCAN the crystal has no gap, so it screens a steady field completely.", "The crystal has no gap in r²SCAN, and a separate run found one of 0.14 eV in HSE06.", "The remaining notes are on the crystal's structure and ground state.", "The crystal's relaxation moved far from the starting structure.", "The ground state's bands, in r²SCAN, touch or overlap only slightly, and that functional can close a real gap."]}}